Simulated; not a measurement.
{"formula": "ScTiRu2", "space_group": "P4/mmm", "property": "electric field gradients and quadrupole couplings", "method": {"name": "r²SCAN", "program": "dft", "known_error": "In our tests on 74 crystals, 83 quadrupole couplings of various elements lay typically 10% from the measured ones, and within 25% four times in five, though small ones can be far off."}, "notes": ["The gradients are for atoms at rest. Vzz is the tensor's principal value of largest size. A coupling is the size of eQVzz/h, for the isotope's tabulated quadrupole moment Q (Stone, IAEA, INDC(NDS)-0833, 2021)."], "caution": "Some of these results are doubtful; see the notes after them.", "values": {"sites": {"Sc": {"Vzz_1e21_V_per_m2": -0.31, "asymmetry": 0.0, "Vzz_axis": "along c", "isotope": "45Sc", "quadrupole_coupling_size_MHz": 1.67, "highest_NQR_line_MHz": 0.358}, "Ti": {"Vzz_1e21_V_per_m2": 0.16, "asymmetry": 0.0, "isotope": "49Ti", "quadrupole_coupling_size_MHz": 0.95, "highest_NQR_line_MHz": 0.204}, "Ru": {"Vzz_1e21_V_per_m2": 0.44, "asymmetry": 0.0, "isotope": "101Ru", "quadrupole_coupling_size_MHz": 4.85, "highest_NQR_line_MHz": 1.46}}}, "structure": {"cell": {"a": 3.116, "c": 6.31}, "sites": [["Sc", "1a", 0, 0, 0], ["Ti", "1b", 0, 0, 0.5], ["Ru", "2h", 0.5, 0.5, 0.2655]], "relaxed_in": "r²SCAN", "starting_structure": "a calculated one from the Open Quantum Materials Database"}, "ground_state": {"method": "r²SCAN", "program": "dft", "energy_above_hull_meV_per_atom": 0, "magnetic_order": "none"}, "notes_on_the_results": {"notes": ["At Ti and Ru, a coarser mesh of k-points may change the gradient by up to a quarter, or by 0.04 × 10²¹ V/m² where it is small."]}, "run_times": {"this_property": ["r²SCAN single point with electric field gradients (4 atoms, 16,250 k-points): 14 s on 16 vCPUs (AMD EPYC).", "r²SCAN single point with electric field gradients (4 atoms, 6,084 k-points): 21 s on 4 vCPUs (AMD EPYC).", "Together these used 5.1 vCPU-minutes."]}}